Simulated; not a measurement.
{"formula": "FeRh6Ga", "space_group": "C2/m", "property": "plasma frequency and Fermi velocity", "method": {"name": "r²SCAN", "program": "The DFT code and BoltzTraP2 26.3.1", "known_error": "In our tests on 28 metals, its plasma frequencies missed the measured ones by 13% in the median and were mostly too high, most of all in the magnets Fe and FeSn, at 1.7 and 2.6 times the measured."}, "notes": ["BoltzTraP2 interpolated the bands from 16074 irreducible k-points. The sums over the Fermi surface are at 300 K, without spin–orbit coupling. The plasma frequency is Drude's, unscreened. All electrons are taken to have one mean free path λ, which isn't calculated. Correlations that make electrons heavier are left out.", "These are the figures of the magnetic order that is given, and can change much with that order.", "The remaining notes are on the crystal's structure and ground state.", "r²SCAN puts the magnetic metals Cr, Fe and Co too low in energy beside many of their compounds, so one that has been made can seem unstable, most of all where that element is among its competing phases.", "r²SCAN can give a metal moments that are too large, or that the real one lacks, and can choose the wrong order."], "values": {"plasma_frequency_eV": 2.42, "rms_fermi_velocity_1e5_m_per_s": 2.07, "resistivity_times_mean_free_path_1e-16_ohm_m2": 19.9, "lowest_plasma_frequency_eV": 2.2, "highest_plasma_frequency_eV": 2.59, "resistivity_times_mean_free_path_along_best_axis_1e-16_ohm_m2": 17.4, "resistivity_times_mean_free_path_along_worst_axis_1e-16_ohm_m2": 22.9}, "structure": {"cell": {"a": 8.401, "b": 3.814, "c": 7.63, "beta": 117.05}, "sites": [["Fe", "2a", 0, 0, 0], ["Rh", "4i", 0.2488, 0, 0.8756], ["Rh", "4i", 0.2506, 0, 0.3739], ["Rh", "4i", 0.4988, 0, 0.7547], ["Ga", "2c", 0, 0, 0.5]], "relaxed_in": "r²SCAN", "starting_structure": "a calculated one from the Alexandria database"}, "ground_state": {"method": "r²SCAN", "program": "dft", "energy_above_hull_meV_per_atom": 55, "magnetic_order": "antiferromagnetic"}, "notes_on_the_results": {"notes": ["The plasma frequency is 2.59 eV along b, 2.46 at 5° from [10−1] and 2.20 at 11° from [101], with a root mean square of 2.42. On their own k-mesh, these sums have 0.71 states per eV and atom at the Fermi level.", "The resistivity times λ is 17.4 × 10⁻¹⁶ Ω m² along b, 20.4 at 13° from a and 22.9 at 13° from the normal to the ab plane, with a harmonic mean of 19.9."]}, "run_times": {"this_property": ["r²SCAN single point with band energies, 78 runs (16 atoms, 432 k-points, spin-polarised): from 46 s (bands at 111 k-points) to 4.2 min (bands at 341 k-points) on 16 vCPUs, summing to 1.8 h.", "BoltzTraP2, band interpolation and Boltzmann transport, 4 runs (16 atoms, 26 bands): from 8 s (111 irreducible k-points) to 34 s (1,985 irreducible k-points) on 4 vCPUs (AMD EPYC), summing to 62 s.", "BoltzTraP2, band interpolation and Boltzmann transport, 2 runs (16 atoms, 26 bands): 98 s (5,459 irreducible k-points) and 16 min (16,074 irreducible k-points) on 32 vCPUs.", "Together these used 38 vCPU-hours."]}}